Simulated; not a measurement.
{"formula": "NaBC", "space_group": "P-6m2", "property": "spin–orbit splittings at the band edges", "method": {"name": "r²SCAN with spin–orbit coupling", "program": "dft", "known_error": "In our tests on 11 semiconductors with no atom heavier than tellurium, r²SCAN's split-off energies were typically 5% under the measured ones (in Carrier and Wei, arXiv:cond-mat/0403409), while its gaps are usually too narrow, and its spin splittings have had only one test against measurement (Sakano et al., arXiv:1205.3005)."}, "notes": ["The bands, and so the gap, were made self-consistent with spin–orbit coupling, with no atom moved."], "structure": {"cell": {"a": 2.806, "c": 4.164}, "sites": [["Na", "1a", 0, 0, 0], ["B", "1d", "1/3", "2/3", 0.5], ["C", "1f", "2/3", "1/3", 0.5]], "relaxed_in": "r²SCAN", "starting_structure": "a calculated one from the Alexandria database"}, "values": {"r²SCAN_gap_without_the_coupling_eV": 0.65, "r²SCAN_gap_with_the_coupling_eV": 0.65, "valence_top_at": "K", "conduction_bottom_at": "H", "valence_spin_splitting_meV": 0, "conduction_spin_splitting_meV": 6}, "ground_state": {"method": "r²SCAN", "program": "dft", "energy_above_hull_meV_per_atom": 27, "magnetic_order": "none"}, "notes_on_the_results": {"notes": ["Without the coupling, neither edge is a threefold level that lies clear of the other bands, so no split-off energy is given.", "Spins at the valence edge: the band's two branches lie within 1 meV of each other. The edge is a valley away from the k-points at which time reversal makes them meet, so it has no linear coefficient.", "Spins at the conduction edge: the band's two branches lie 6.4 meV apart. The edge is a valley away from the k-points at which time reversal makes them meet, so it has no linear coefficient.", "The remaining notes are on the crystal's structure and ground state.", "At its size, the gap in r²SCAN is typically 20 to 40% too narrow, by our tests, and can be under half the real one."]}, "run_times": {"this_property": ["r²SCAN+SOC single point with band energies (3 atoms, 384 k-points, with a search for the band edges over many further k-points): 8 s on 4 vCPUs (Intel Xeon)."]}}